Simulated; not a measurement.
{"film": "Rh", "face": "Rh(111)", "precursor": "Rh(EtCp)(CO)2", "co_reactants": ["CH3CH(CH3)OH"], "abbreviations": {"EtCpH": "1-ethylcyclopentadiene, C7H10", "EtCp": "ethylcyclopentadienyl, C7H9"}, "about": "A calculated cycle of thermal atomic layer deposition (ALD), in growth on one face of the film itself, so it says nothing of nucleation on another material. Its values are calculated, and use a measurement only where they say so. The precursor and the process may never have been tried, and volatility wasn't calculated. * marks an adsorbed species, (g) a gas and (s) a solid. Formulas show which atoms are joined, and no multiple bonds.", "caveat": "In rev-vdW-DF2's tests of this slab with Cl, CO and an adatom, a finer k-mesh than the energies' moved an energy of adsorption by up to 0.01 eV (0.6%), a wider cell (where the site was the same) by 0.04 eV (2.1%), and more held layers by 0.06 eV (3.0%), where the percentages are of those energies' mean size. The clean slab has no moment in rev-vdW-DF2, but r²SCAN+rVV10 has a magnetic state that is 3 meV an atom lower, which isn't used.", "series": ["Thermal ALD on Rh(111) with CH3CH(CH3)OH, in which the metal's precursor changes", "Thermal ALD on Rh(111) from Rh(EtCp)(CO)2, in which the co-reactant changes", "Thermal ALD from Rh(EtCp)(CO)2 and CH3CH(CH3)OH, in which the film or its face changes"], "conditions": "Rh(EtCp)(CO)2 at 10 Pa for 2 s, then CH3CH(CH3)OH at 100 Pa for 10 s, each followed by 5 s in vacuum.", "method": {"slab": "The slab was cut from the crystal at rev-vdW-DF2's lattice (a = 3.811 Å), and is 6.6 Å thick, with its lowest 50% of atoms held.", "dft": "Plane-wave PAW DFT in our DFT code. Each adsorbed fragment and each step was calculated alone on a slab about 11 to 14 Å wide. Learned potentials proposed poses and paths, and rev-vdW-DF2 gave the structures and the adsorbates' harmonic vibrations. r²SCAN+rVV10, optB88-vdW and RPBE are single points on those. optB88-vdW is close kin to rev-vdW-DF2, so their agreement shows little. RPBE has no dispersion, and can leave a molecule unbound on those structures, which acts as a false barrier to its landing, so its kinetics means little for bulky precursors.", "network": "The steps were listed by rule: the loss of each ligand, the scissions of small fragments, chosen transfers of H and of ligands, and the ways to volatile products. A step outside that list may be faster. A metal complex or silane that any of our cycles doses is taken only in the pose in which it lands, even where a step makes it on the face. Some have a form that is lower by 0.2 to about 2 eV, so such a step can be far too slow. A larger ligand breaks down only by the one or two routes that a rough search with the learned potential PET-MAD found easiest, and takes H in one order. That choice matters: for one Ru precursor, adding other cycles' carbon fragments cut the growth 7 to 600 times, and the precursor's own deposition thousands of times.", "rates": "Harmonic transition-state theory, on the adsorbates' own modes less a saddle's lowest, with those under 50 cm⁻¹ raised to that, and ideal gases with their full entropy. There's no tunnelling, and equivalent paths count once. Diffusion and a molecule's landing in its adsorbed state are assumed to have no barrier. An atom joins or leaves a solid, with no barrier, as a bare adatom. On a flat face a lone one usually lies well above the solid, so the last ligand may leave more easily at a real step or island. A metal atom can also do so with one of the face's O, as at a kink, and in a further run with one halogen. Either can give etching, which may or may not be real. Where DFT's layers of a compound film's own elements, or of Al or Zn, gather into islands, atoms also pass straight between those and the solids, which can speed etching as well as growth, though a step's values are a lone adatom's. Other atoms first have to leave theirs.", "simulation": "Our own mean-field rate equations, with 15 sites a nm² and nothing fitted to measurements, ran from the clean face for up to 100 cycles. Residues can go on building up for thousands, so even a growth that isn't marked as still changing may later fall, or stop. By-products never return, one with a metal, Si or B but no C or H leaves no faster than its vapour pressure in that functional allows (where it isn't also a reactant, and the calculated solids and 100 Pa of O2 can make it up; RPBE's is often many powers of ten above the others', and can give false etching), and the face keeps its structure. In a cycle, residues stay on top and block the face, and a solid that their chemical potentials favour is only noted. The precursor was also run by itself, on the steps that all its cycles on this face share, and once more with its metal's carbides, nitrides, oxides and phosphides free to grow and one atomic layer of the film within reach. Any carbon of its own can also become graphite, with no barrier, in a third such run, and in no other. In those three its own O, and its N except on a nitride, are crowded as its other fragments are. No other solid has a surface of its own, so the model can miss the growth of an oxide that ends a real window. The cycles ended sooner only where they repeated exactly, or were very slow to integrate. Any others are marked as still changing if their deposit varied by over 5% plus 0.005 atoms a nm² in the last 30, unless they swing. A swing's mean can depend on the time steps. Bare foreign adatoms that are under 1e-20 a site name no solid, unless the face also holds islands of them, or bare carbon chains.", "crowding": "A fragment's binding weakens as in DFT's layers of it, or of one with the same two or more atoms other than H, and steeply beyond the densest, which a small cell can make too sharp for a large ligand. Any other, and NH3, is raised by the layer's spreading pressure times its van der Waals footprint, and if it's volatile by at most its binding. Any attraction in DFT's layers is left out, unless single atoms gather into islands. A gas with a calculated vapour pressure counts as volatile above 1e-4 Pa, a sharp switch that can itself start or stop the growth. Only this cycle's own layers lend their curves, so another cycle on this face may crowd the same fragment differently. A molecule that may lie on top of the layer takes almost no room, so one that evaporates slowly can pile up past a layer. A metal complex's saddle is raised as its reactants are, and any other by the mean of its two sides. There are no hydrogen bonds between unlike species, so NH3 and H2O are hindered too much. In 5678 of our rev-vdW-DF2 calculations of a fragment or a saddle in a layer of another, made after this rule was chosen, the mean rise was 0.52 eV, and 0.80 eV by this rule, whose mean error was 0.50 eV (77% of the rises' mean size). 40% of those layers were of O, CO, Cl or F, and 75% on pure metals. A full layer can jam, since a step's products need their whole size in it, which can give a false lack of growth. Growth can be very sensitive to those sizes: making one residue 7% smaller cut one cycle's a hundredfold, and giving fragments that differ only in H their own sizes, in place of one, moved some onsets by over 200 K, in several functionals alike. The model also assumes that H crowds only H, that bare metal atoms crowd only each other, that a co-reactant's own O, N, halogen, Si, B, Al or Zn species crowd only each other (but for O beside a halide or oxide precursor), and that all the rest crowd each other. In DFT's layers those groups do crowd each other. The assumption stands in for a real layer's defects and for reactions on top of it, so the groups' amounts can add up to more than a real face holds. One further run has a single group. Where a layer was calculated in two cells, and its lone fragment binds more strongly in the wider one than in the narrower, that gain counts as part of the crowding here, also for the fragments that take its curve, and so isn't in the printed steps."}, "checks_against_measurements": ["This model missed our pass mark against published processes (70% of each outcome right, and temperatures within 50 K, better than guessing their median and 75% in order). So did an earlier version, whose cases guided its changes. It ran at its own doses, on flat faces, and is fitted to no case, but wasn't built blind to any. Growth counted, self-limited or not, at any temperature that the paper tried, unless one foreign solid stayed favoured. The figures are rev-vdW-DF2's. Its new cases are too few for a pass. Of 6 processes that grew the metal, it grew it in 3, but all of those are just old cases with one more dose. In 6 that grew an oxide or a nitride, it grew no metal, but nothing else either. For 7 precursors, its temperatures of decomposition were a mean 219 K from the published ones (42% of the absolute temperature; +162 K with its sign), or 120 K (23%; +40 K) if their carbon can become graphite, against 85 K for guessing their median. Many of the published ones are only upper bounds, and one is disputed. On the old cases, which are no test of the changes, it grew the metal in 19 of the 24 that did (RPBE in 4, and rev-vdW-DF2 in 2 if every adsorbate crowds every other), and wrongly in 3 of the 11 that didn't. It was off by 78 K (16%; +58 K) in 18 lowest reported temperatures of growth, against 47 K for guessing, and by 267 K (50%; +255 K) in 8 of decomposition, or 126 K (24%; +37 K) with graphite, against 86 K. Temperatures outside 50 to 650 °C count as those ends, and without graphite 9 of the 15 precursors didn't decompose below 650 °C. Most of the processes that grew the metal burn the ligands of Ru, Rh or Ir, and none confirms the model's growth from a chloride, or of a silicide or an aluminide.", "Against the tabulated enthalpies of 26 whole reactions of 12 precursors (halides, carbonyls and RuO₄), for each molecule of precursor, the mean absolute error was 1.57 eV (47% of the mean size) in rev-vdW-DF2, 1.59 (47%) in r²SCAN+rVV10, 1.94 (57%) in optB88-vdW and 1.76 (52%) in RPBE. Every one was too far uphill in every method, so the methods' spread doesn't show this error. VASP repeated three of them in all but RPBE, and was a further 0.05 to 0.36 eV uphill (2% to 13% of the error). In rev-vdW-DF2, 93 differences between them of over 0.3 eV (5.1 on average) were 15% off, and 95% had the right sign. So rev-vdW-DF2 missed our pass mark (0.5 eV and 15%). For 3 that burn two precursors' ligands, the mean absolute error was 5.53 eV (8.9% of the mean size) in rev-vdW-DF2, 4.46 (7.1%) in r²SCAN+rVV10, 5.67 (9.1%) in optB88-vdW and 4.88 (7.8%) in RPBE. So rev-vdW-DF2 missed our pass mark (the same).", "Against 15 barriers of small molecules on Ru, Rh, Ir and NiAl, derived from measurements (three are those of functionals that match molecular beams, one of them RPBE), the mean absolute error was 0.41 eV (46% of the mean size) in rev-vdW-DF2, 0.50 (55%) in r²SCAN+rVV10, 0.35 (39%) in optB88-vdW and 0.16 (18%) in RPBE. On average rev-vdW-DF2 put the 7 from the gas 0.56 eV (77%) too low, the 5 splittings on the surface 0.29 eV (31%) too low and the 3 recombinations 0.28 eV (22%) too high. In rev-vdW-DF2, 29 differences between them of over 0.2 eV (0.87 on average) were 58% off, and 86% had the right sign. So rev-vdW-DF2 missed our pass mark (0.2 eV and 25%, with differences under 50% off and 85% right in sign). RPBE met it. Trends between faces are barely tested. No measured case had a halogen, a precursor or a large ligand, or was on Mo or a silicide.", "Against 9 binding energies of H, O and small molecules on Ru, Rh and Ir, derived from measurements, the mean absolute error was 0.33 eV (29% of the mean size) in rev-vdW-DF2, 0.49 (43%) in r²SCAN+rVV10, 0.33 (29%) in optB88-vdW and 0.29 (25%) in RPBE. In rev-vdW-DF2, all of them were too strong. RPBE's error is mostly that of NH₃ and two alkanes, which it binds too weakly or not at all. In rev-vdW-DF2, 7 differences between them of over 0.2 eV (0.61 on average) were 25% off, and 100% had the right sign. So rev-vdW-DF2 missed our pass mark (0.2 eV and 25%, with differences under 50% off and 85% right in sign). Trends between faces are barely tested. No measured case had a halogen, a precursor or a large ligand, or was on Mo or a compound."], "this_network": {"fragments": 91, "steps": {"with a saddle": 122, "with an estimated top": 1}, "layers": 11}, "how_steps_are_given": "Each functional's list is the reaction energy and the barrier (electronic, in eV), and log10 of the rate constant per second at 200, 300 and 400 °C. All are for the bare face, and count from reactants that lie apart, so crowding changes them. A rate is the constant times each reactant's coverage, and a landing's is for one site at its dose's pressure. The bonds and the prefactor are rev-vdW-DF2's, and the prefactor goes with the electronic barrier at 300 °C. The lists of fastest steps rank only scissions, chosen transfers and desorption, and not additions or most other reverse steps, which may be faster.", "cycle": {"simulation": "rev-vdW-DF2's at 400 °C", "outcome": "no growth of Rh, with solid C favoured", "route": "A closed route for one unit of film, which doesn't run at any useful rate. It's pieced together from the commonest steps in any of that simulation's cycles, with a preference for taking up a co-reactant and for ordinary by-products.", "net": {"reaction": "Rh(EtCp)(CO)2(g) + 5/14 CH3CH(CH3)OH(g) → Rh(s) + 5/7 cyclo[C(CHCH3)CHCHCHCH](g) + 5/14 CH3C(CH2)OH(g) + 2 CH2CO(g)", "electronic energy, and free energy at 200, 300 and 400 °C with each gas at 1 bar, in eV": {"rev-vdW-DF2": [2.83, 1.26, 0.97, 0.69], "r²SCAN+rVV10": [3.05, 1.47, 1.19, 0.9], "optB88-vdW": [2.81, 1.23, 0.95, 0.66], "RPBE": [2.68, 1.11, 0.82, 0.54]}, "agreement": "The functionals agree on the sign at 300 °C, where they differ by up to 0.37 eV, or 38% of its mean size.", "by_other_methods": {"about": "Enthalpy at 298 K, partly from measurement. The gases and the solid's free atoms are in each method, in Gaussians, with rev-vdW-DF2's vibrations. The atoms condense by their elements' measured enthalpies of sublimation (CRC Handbook, 2000), and a compound forms from its elements in rev-vdW-DF2. It has no spin–orbit coupling, whose lowering of a heavy atom would put deposition further downhill. No rate or simulation uses it. Against the tabulated enthalpies of 12 reductions of gaseous halides and oxides by H₂, the mean absolute error was 0.46 eV (20% of the mean size) in ωB97M-V, 0.55 (23%) in ωB97M(2) and 0.35 (15%) in CCSD(T). So ωB97M-V missed our pass mark (0.5 eV and 15%). On the 26 reactions by which the slabs' methods were checked, the mean absolute error was 0.72 eV (21% of the mean size) in ωB97M-V, 0.85 (25%) in ωB97M(2) and 0.32 (9.4%) in CCSD(T). On the 3 that burn ligands, the mean absolute error was 1.68 eV (2.7% of the mean size) in ωB97M-V, 1.68 (2.7%) in ωB97M(2) and 0.32 (2.1%) in CCSD(T) (on the 1 that gave a value). No scored case had Rh or Ir.", "enthalpy_at_25_°C_eV": {"CCSD(T)": 3.09, "ωB97M-V": 2.39, "ωB97M(2)": 3.3}}}, "doses": [{"dose": "Rh(EtCp)(CO)2", "sum": "Rh(EtCp)(CO)2(g) + 5/7 H* → Rh(s) + 5/7 cyclo[C(CHCH3)CHCHCHCH](g) + 2 CH2CO(g)", "steps": [{"step": "Rh(EtCp)(CO)2(g) → Rh(EtCp)(CO)2*", "rev-vdW-DF2": [-3.37, 0.0, 3.7, 3.7, 3.6], "r²SCAN+rVV10": [-3.89, 0.0, 3.7, 3.7, 3.6], "optB88-vdW": [-3.41, 0.0, 3.7, 3.7, 3.6], "RPBE": [-1.35, 0.0, 3.7, 3.7, 3.6]}, {"step": "Rh(EtCp)(CO)2* → Rh(EtCp)(CO)* + CO*", "rev-vdW-DF2": [-0.55, 0.04, 12.6, 12.6, 12.7], "r²SCAN+rVV10": [-0.57, 0.02, 12.8, 12.8, 12.8], "optB88-vdW": [-0.49, 0.04, 12.6, 12.6, 12.7], "RPBE": [-0.53, 0.1, 11.9, 12.1, 12.2], "bonds_at_the_saddle": "Rh–C 2.46 Å", "log10_prefactor": 13.0}, {"step": "Rh(EtCp)(CO)* → Rh(EtCp)* + CO*", "rev-vdW-DF2": [-0.06, 0.11, 11.5, 11.7, 11.9], "r²SCAN+rVV10": [-0.08, 0.08, 11.8, 12.0, 12.1], "optB88-vdW": [-0.01, 0.1, 11.6, 11.8, 12.0], "RPBE": [-0.15, 0.06, 12.0, 12.1, 12.2], "bonds_at_the_saddle": "Rh–C 2.71 Å", "log10_prefactor": 12.7}, {"step": "Rh(EtCp)* → Rh(cyclo[C(CHCH3)CHCHCHCH])* + H*", "rev-vdW-DF2": [-0.28, 0.82, 5.4, 6.6, 7.5], "r²SCAN+rVV10": [-0.47, 0.79, 5.7, 6.9, 7.7], "optB88-vdW": [-0.08, 0.92, 4.3, 5.7, 6.8], "RPBE": [0.58, 1.18, 1.5, 3.4, 4.8], "bonds_at_the_saddle": "C–H 1.57 Å", "log10_prefactor": 13.8}, {"step": "Rh(cyclo[C(CHCH3)CHCHCHCH])* → Rh* + cyclo[C(CHCH3)CHCHCHCH]*", "rev-vdW-DF2": [-0.01, 0.33, 9.3, 9.9, 10.3], "r²SCAN+rVV10": [0.01, 0.34, 9.1, 9.8, 10.2], "optB88-vdW": [-0.06, 0.29, 9.7, 10.2, 10.6], "RPBE": [0.03, 0.44, 8.1, 8.9, 9.4], "bonds_at_the_saddle": "Rh–C 2.57 Å", "log10_prefactor": 12.7}, {"step": "cyclo[C(CHCH3)CHCHCHCH]* → cyclo[C(CHCH2)CHCHCHCH]* + H*", "times": "2/7", "rev-vdW-DF2": [-0.15, 0.6, 7.4, 8.3, 9.0], "r²SCAN+rVV10": [-0.24, 0.57, 7.7, 8.6, 9.2], "optB88-vdW": [-0.04, 0.71, 6.2, 7.4, 8.2], "RPBE": [0.04, 0.75, 5.9, 7.1, 7.9], "bonds_at_the_saddle": "C–H 1.34 Å", "log10_prefactor": 13.6}, {"step": "cyclo[C(CHCH2)CHCHCHCH]* → cyclo[C(CHCH)CHCHCHCH]* + H*", "times": "2/7", "rev-vdW-DF2": [0.0, 0.54, 8.7, 9.5, 10.0], "r²SCAN+rVV10": [-0.07, 0.51, 9.0, 9.7, 10.2], "optB88-vdW": [0.11, 0.64, 7.6, 8.5, 9.2], "RPBE": [0.12, 0.66, 7.4, 8.4, 9.1], "bonds_at_the_saddle": "C–H 1.61 Å", "log10_prefactor": 14.2}, {"step": "cyclo[C(CHCH3)CHCHCHCH]* → cyclo[C(CHCH3)CHCHCHCH](g)", "times": "5/7", "rev-vdW-DF2": [3.64, 3.64, -19.2, -12.5, -7.9], "r²SCAN+rVV10": [4.16, 4.16, -24.9, -17.2, -11.8], "optB88-vdW": [3.5, 3.5, -17.7, -11.3, -6.8], "RPBE": [1.64, 1.64, 2.0, 5.0, 7.1], "log10_prefactor": 19.4}, {"step": "cyclo[C(CHCH)CHCHCHCH]* → cyclo[C(CHC)CHCHCHCH]* + H*", "times": "2/7", "rev-vdW-DF2": [0.0, 0.55, 8.5, 9.3, 9.9], "r²SCAN+rVV10": [-0.05, 0.56, 8.4, 9.3, 9.9], "optB88-vdW": [0.05, 0.62, 7.8, 8.8, 9.4], "RPBE": [0.02, 0.59, 8.0, 9.0, 9.6], "bonds_at_the_saddle": "C–H 1.59 Å", "log10_prefactor": 14.2}, {"step": "cyclo[C(CHC)CHCHCHCH]* → CHCHCHC(CH)CHC*", "times": "2/7", "rev-vdW-DF2": [0.55, 1.17, 0.9, 3.0, 4.5], "r²SCAN+rVV10": [0.51, 1.19, 0.7, 2.8, 4.3], "optB88-vdW": [0.66, 1.26, -0.1, 2.2, 3.8], "RPBE": [0.67, 1.26, -0.1, 2.2, 3.8], "bonds_at_the_saddle": "C–C 1.99 Å", "log10_prefactor": 13.3}, {"step": "CHCHCHC(CH)CHC* → CCHCHC(CH)CHC* + H*", "times": "2/7", "rev-vdW-DF2": [-0.14, 0.44, 9.7, 10.4, 10.8], "r²SCAN+rVV10": [-0.21, 0.41, 10.0, 10.6, 11.0], "optB88-vdW": [-0.07, 0.51, 9.0, 9.8, 10.3], "RPBE": [-0.1, 0.49, 9.2, 9.9, 10.5], "bonds_at_the_saddle": "C–H 1.59 Å", "log10_prefactor": 14.2}, {"step": "CCHCHC(CH)CHC* → CCHCHC(C)CHC* + H*", "times": "2/7", "rev-vdW-DF2": [-0.15, 0.42, 10.3, 10.9, 11.3], "r²SCAN+rVV10": [-0.17, 0.44, 10.0, 10.7, 11.1], "optB88-vdW": [-0.15, 0.42, 10.2, 10.8, 11.3], "RPBE": [-0.29, 0.3, 11.5, 11.9, 12.2], "bonds_at_the_saddle": "C–H 1.59 Å", "log10_prefactor": 14.6}, {"step": "CCHCHC(C)CHC* → CCHCHCCHC* + C*", "times": "2/7", "rev-vdW-DF2": [0.17, 1.19, 0.7, 2.9, 4.4], "r²SCAN+rVV10": [-0.02, 1.19, 0.7, 2.8, 4.4], "optB88-vdW": [0.27, 1.19, 0.7, 2.9, 4.4], "RPBE": [0.36, 1.22, 0.4, 2.6, 4.1], "bonds_at_the_saddle": "C–C 2.33 Å", "log10_prefactor": 13.3}, {"step": "CCHCHCCHC* → CHCCHCHC* + C*", "times": "2/7", "rev-vdW-DF2": [0.24, 1.34, -0.4, 2.0, 3.8], "r²SCAN+rVV10": [0.23, 1.43, -1.3, 1.3, 3.1], "optB88-vdW": [0.16, 1.23, 0.8, 3.0, 4.6], "RPBE": [0.08, 1.16, 1.5, 3.6, 5.1], "bonds_at_the_saddle": "C–C 2.15 Å", "log10_prefactor": 13.8}, {"step": "CHCCHCHC* → CCHCHC* + CH*", "times": "2/7", "rev-vdW-DF2": [-0.42, 0.83, 4.2, 5.6, 6.7], "r²SCAN+rVV10": [-0.61, 0.8, 4.5, 5.9, 6.9], "optB88-vdW": [-0.27, 0.89, 3.6, 5.1, 6.3], "RPBE": [-0.22, 0.88, 3.6, 5.2, 6.3], "bonds_at_the_saddle": "C–C 2.35 Å", "log10_prefactor": 13.0}, {"step": "CCHCHC* → CHCHC* + C*", "times": "2/7", "rev-vdW-DF2": [0.54, 1.53, -2.7, 0.0, 2.0], "r²SCAN+rVV10": [0.39, 1.54, -2.8, 0.0, 1.9], "optB88-vdW": [0.56, 1.56, -3.1, -0.3, 1.7], "RPBE": [0.59, 1.58, -3.3, -0.4, 1.6], "bonds_at_the_saddle": "C–C 2.08 Å", "log10_prefactor": 13.5}, {"step": "CHCHC* → CCHC* + H*", "times": "2/7", "rev-vdW-DF2": [0.23, 0.75, 6.4, 7.6, 8.4], "r²SCAN+rVV10": [0.19, 0.75, 6.4, 7.6, 8.4], "optB88-vdW": [0.32, 0.84, 5.5, 6.8, 7.8], "RPBE": [0.29, 0.81, 5.8, 7.1, 8.0], "bonds_at_the_saddle": "C–H 1.63 Å", "log10_prefactor": 14.2}, {"step": "CCHC* → CHC* + C*", "times": "2/7", "rev-vdW-DF2": [-0.02, 1.13, 2.1, 4.2, 5.6], "r²SCAN+rVV10": [-0.18, 1.13, 2.2, 4.2, 5.6], "optB88-vdW": [0.04, 1.13, 2.2, 4.2, 5.6], "RPBE": [0.07, 1.18, 1.6, 3.7, 5.2], "bonds_at_the_saddle": "C–C 2.15 Å", "log10_prefactor": 14.1}, {"step": "CHC* → CH* + C*", "times": "2/7", "rev-vdW-DF2": [-0.45, 0.87, 3.6, 5.2, 6.3], "r²SCAN+rVV10": [-0.57, 0.85, 3.9, 5.4, 6.5], "optB88-vdW": [-0.45, 0.86, 3.7, 5.2, 6.3], "RPBE": [-0.42, 0.87, 3.6, 5.1, 6.3], "bonds_at_the_saddle": "C–C 2.29 Å", "log10_prefactor": 12.8}, {"step": "C* + H* → CH*", "times": "10/7", "rev-vdW-DF2": [-0.28, 0.74, 5.5, 6.9, 7.8], "r²SCAN+rVV10": [-0.17, 0.82, 4.7, 6.2, 7.3], "optB88-vdW": [-0.35, 0.74, 5.5, 6.9, 7.9], "RPBE": [-0.37, 0.73, 5.6, 7.0, 8.0], "bonds_at_the_saddle": "C–H 1.61 Å", "log10_prefactor": 13.4}, {"step": "CO* + CH* → CHCO*", "times": "2", "rev-vdW-DF2": [1.19, 1.43, -1.9, 0.8, 2.6], "r²SCAN+rVV10": [1.33, 1.53, -3.0, -0.2, 1.8], "optB88-vdW": [1.13, 1.45, -2.1, 0.6, 2.5], "RPBE": [1.11, 1.42, -1.8, 0.8, 2.7], "bonds_at_the_saddle": "C–C 1.59 Å", "log10_prefactor": 13.3}, {"step": "CHCO* + H* → CH2CO*", "times": "2", "rev-vdW-DF2": [0.17, 0.66, 5.8, 7.1, 8.0], "r²SCAN+rVV10": [0.14, 0.7, 5.4, 6.8, 7.7], "optB88-vdW": [0.12, 0.67, 5.8, 7.1, 8.0], "RPBE": [0.26, 0.65, 5.9, 7.2, 8.1], "bonds_at_the_saddle": "C–H 1.54 Å", "log10_prefactor": 13.0}, {"step": "CH2CO* → CH2CO(g)", "times": "2", "rev-vdW-DF2": [1.78, 1.78, -0.5, 2.7, 4.9], "r²SCAN+rVV10": [2.08, 2.08, -3.7, 0.0, 2.6], "optB88-vdW": [1.71, 1.71, 0.2, 3.3, 5.4], "RPBE": [0.81, 0.81, 9.8, 11.2, 12.1], "log10_prefactor": 18.3}, {"step": "Rh* → Rh(s)", "reaction_energy_eV": {"rev-vdW-DF2": -1.55, "r²SCAN+rVV10": -1.62, "optB88-vdW": -1.47, "RPBE": -1.36}}]}, {"dose": "CH3CH(CH3)OH", "sum": "5/14 CH3CH(CH3)OH(g) → 5/14 CH3C(CH2)OH(g) + 5/7 H*", "steps": [{"step": "CH3CH(CH3)OH(g) → CH3CH(CH3)OH*", "times": "5/14", "rev-vdW-DF2": [-0.83, 0.0, 5.0, 5.0, 4.9], "r²SCAN+rVV10": [-1.03, 0.0, 5.0, 5.0, 4.9], "optB88-vdW": [-0.9, 0.0, 5.0, 5.0, 4.9], "RPBE": [0.06, 0.06, 0.3, 0.6, 0.8]}, {"step": "CH3CH(CH3)OH* → CH3CH(CH2)OH* + H*", "times": "5/14", "rev-vdW-DF2": [0.0, 0.68, 6.4, 7.4, 8.1], "r²SCAN+rVV10": [-0.11, 0.63, 6.9, 7.8, 8.5], "optB88-vdW": [0.08, 0.78, 5.2, 6.4, 7.3], "RPBE": [0.27, 0.92, 3.8, 5.2, 6.3], "bonds_at_the_saddle": "C–H 1.49 Å", "log10_prefactor": 13.3}, {"step": "CH3CH(CH2)OH* → CH3C(CH2)OH* + H*", "times": "5/14", "rev-vdW-DF2": [-0.36, 0.55, 9.6, 10.2, 10.7], "r²SCAN+rVV10": [-0.43, 0.53, 9.7, 10.4, 10.8], "optB88-vdW": [-0.26, 0.72, 7.7, 8.7, 9.4], "RPBE": [-0.05, 0.75, 7.4, 8.4, 9.2], "bonds_at_the_saddle": "C–H 1.44 Å", "log10_prefactor": 15.0}, {"step": "CH3C(CH2)OH* → CH3C(CH2)OH(g)", "times": "5/14", "rev-vdW-DF2": [1.36, 1.36, 3.9, 6.4, 8.0], "r²SCAN+rVV10": [1.64, 1.64, 0.9, 3.8, 5.9], "optB88-vdW": [1.34, 1.34, 4.1, 6.5, 8.1], "RPBE": [0.1, 0.1, 13.0, 13.1, 13.1], "log10_prefactor": 18.3}]}]}, "competing_reactions": {"fastest_steps_of_each_reactant_and_ligand": {"Rh(EtCp)(CO)2*": [{"step": "Rh(EtCp)(CO)2* → Rh(EtCp)(CO)* + CO*", "values": "as above"}, {"step": "Rh(EtCp)(CO)2* → Rh(CO)2* + (EtCp)*", "note": "Its top is the highest of several saddles.", "rev-vdW-DF2": [-0.74, 0.33, 10.4, 10.8, 11.1], "r²SCAN+rVV10": [-0.96, 0.23, 11.5, 11.7, 11.9], "optB88-vdW": [-0.57, 0.37, 10.0, 10.5, 10.9], "RPBE": [-0.05, 0.88, 4.6, 6.0, 7.0], "bonds_at_the_saddle": "Rh–C 2.94 Å", "log10_prefactor": 13.7}, {"step": "Rh(EtCp)(CO)2* → Rh(cyclo[C(CHCH3)CHCHCHCH])(CO)2* + H*", "rev-vdW-DF2": [-0.81, 0.53, 8.9, 9.6, 10.1], "r²SCAN+rVV10": [-1.08, 0.5, 9.3, 9.9, 10.4], "optB88-vdW": [-0.56, 0.62, 8.0, 8.9, 9.5], "RPBE": [0.07, 0.83, 5.7, 7.0, 7.9], "bonds_at_the_saddle": "C–H 1.57 Å", "log10_prefactor": 14.3}, {"step": "Rh(EtCp)(CO)2* → Rh(EtCp)(CO)2(g)", "rev-vdW-DF2": [3.37, 3.37, -16.7, -10.5, -6.2], "r²SCAN+rVV10": [3.89, 3.89, -22.2, -15.1, -10.1], "optB88-vdW": [3.41, 3.41, -17.1, -10.9, -6.5], "RPBE": [1.35, 1.35, 4.8, 7.2, 8.9], "log10_prefactor": 19.1}], "CH3CH(CH3)OH*": [{"step": "CH3CH(CH3)OH* → CH3CH(CH3)OH(g)", "rev-vdW-DF2": [0.83, 0.83, 8.3, 9.7, 10.6], "r²SCAN+rVV10": [1.03, 1.03, 6.1, 7.9, 9.1], "optB88-vdW": [0.9, 0.9, 7.6, 9.1, 10.1], "RPBE": [-0.06, 0.0, 13.0, 13.1, 13.1], "log10_prefactor": 17.0}, {"step": "CH3CH(CH3)OH* → CH3CH(CH3)O* + H*", "rev-vdW-DF2": [-0.29, 0.79, 6.6, 7.7, 8.5], "r²SCAN+rVV10": [-0.42, 0.83, 6.2, 7.4, 8.2], "optB88-vdW": [-0.26, 0.84, 6.2, 7.3, 8.1], "RPBE": [0.01, 0.97, 4.8, 6.2, 7.2], "bonds_at_the_saddle": "O–H 1.54 Å", "log10_prefactor": 14.7}, {"step": "CH3CH(CH3)OH* → CH3CH(CH2)OH* + H*", "values": "as above"}], "(EtCp)*": [{"step": "(EtCp)* → cyclo[C(CHCH3)CHCHCHCH]* + H*", "rev-vdW-DF2": [-0.46, 0.34, 10.3, 10.8, 11.2], "r²SCAN+rVV10": [-0.56, 0.31, 10.7, 11.1, 11.4], "optB88-vdW": [-0.39, 0.43, 9.4, 10.1, 10.5], "RPBE": [-0.27, 0.48, 8.9, 9.7, 10.2], "bonds_at_the_saddle": "C–H 1.42 Å", "log10_prefactor": 13.8}], "CO*": [{"step": "CO* → CO(g)", "rev-vdW-DF2": [2.1, 2.1, -5.7, -1.9, 0.7], "r²SCAN+rVV10": [2.3, 2.3, -7.8, -3.7, -0.8], "optB88-vdW": [2.0, 2.0, -4.6, -1.0, 1.5], "RPBE": [1.58, 1.58, -0.2, 2.7, 4.6], "log10_prefactor": 16.6}, {"step": "CO* → C* + O*", "rev-vdW-DF2": [0.96, 2.8, -16.9, -11.8, -8.2], "r²SCAN+rVV10": [0.79, 2.83, -17.2, -12.1, -8.4], "optB88-vdW": [1.0, 2.84, -17.4, -12.2, -8.5], "RPBE": [1.24, 3.04, -19.5, -13.9, -10.0], "bonds_at_the_saddle": "C–O 1.86 Å", "log10_prefactor": 12.8}]}, "the_precursor_alone": {"about": "One dose and purge of the precursor on the clean face at 400 °C, in rev-vdW-DF2's simulation.", "gases_given_off_less_taken_up_per_nm2": {"H2(g)": 9.5, "CO(g)": 9.3, "Rh(EtCp)(CO)2(g)": -4.7, "cyclo[C(CHCH3)CHCHCHCH](g)": 1.8}, "left_on_each_nm2": {"CCHCHC(C)CHC*": 2.9}, "one_of_its_routes": "Rh(EtCp)(CO)2(g) → Rh(s) + cyclo[C(CHCH3)CHCHCHCH](g) + 2 CO(g) + 1/2 H2(g)", "steps": [{"step": "Rh(EtCp)(CO)2(g) → Rh(EtCp)(CO)2*", "values": "as above"}, {"step": "Rh(EtCp)(CO)2* → Rh(EtCp)(CO)* + CO*", "values": "as above"}, {"step": "Rh(EtCp)(CO)* → Rh(EtCp)* + CO*", "values": "as above"}, {"step": "Rh(EtCp)* → Rh(cyclo[C(CHCH3)CHCHCHCH])* + H*", "values": "as above"}, {"step": "Rh(cyclo[C(CHCH3)CHCHCHCH])* → Rh* + cyclo[C(CHCH3)CHCHCHCH]*", "values": "as above"}, {"step": "cyclo[C(CHCH3)CHCHCHCH]* → cyclo[C(CHCH3)CHCHCHCH](g)", "values": "as above"}, {"step": "CO* → CO(g)", "times": "2", "values": "as above"}, {"step": "2 H* → H2*, with no saddle by assumption", "times": "1/2", "note": "Many starts of H2* fell apart as they relaxed on the learned potential PET-MAD, so the simulation lets it split and rejoin with no saddle, beside any path that has one. DFT didn't test that.", "reaction_energy_eV": {"rev-vdW-DF2": 0.57, "r²SCAN+rVV10": 0.62, "optB88-vdW": 0.53, "RPBE": 0.53}}, {"step": "H2* → H2(g)", "times": "1/2", "rev-vdW-DF2": [0.47, 0.47, 9.4, 10.2, 10.7], "r²SCAN+rVV10": [0.65, 0.65, 7.4, 8.6, 9.3], "optB88-vdW": [0.39, 0.39, 10.3, 10.9, 11.3], "RPBE": [0.22, 0.22, 12.0, 12.3, 12.6], "log10_prefactor": 14.3}, {"step": "Rh* → Rh(s)", "values": "as above"}]}, "by_thermodynamics": {"about": "Each reactant's most favourable overall reaction by itself or with the film, whatever its rate, among the calculated solids and this network's gases, by rev-vdW-DF2's free energy at 300 °C.", "Rh(EtCp)(CO)2": {"reaction": "Rh(EtCp)(CO)2(g) → Rh(s) + 23/4 C(s) + CO2(g) + 9/4 CH4(g)", "electronic energy, and free energy at 200, 300 and 400 °C with each gas at 1 bar, in eV": {"rev-vdW-DF2": [-3.59, -4.76, -4.98, -5.18], "r²SCAN+rVV10": [-3.7, -4.86, -5.08, -5.29], "optB88-vdW": [-3.64, -4.8, -5.02, -5.23], "RPBE": [-2.69, -3.86, -4.08, -4.28]}, "agreement": "The functionals agree on the sign at 300 °C, where they differ by up to 1.00 eV, or 21% of its mean size."}, "CH3CH(CH3)OH": {"reaction": "CH3CH(CH3)OH(g) → 1/2 C(s) + 1/2 CO2(g) + 2 CH4(g)", "electronic energy, and free energy at 200, 300 and 400 °C with each gas at 1 bar, in eV": {"rev-vdW-DF2": [-0.65, -1.7, -1.89, -2.07], "r²SCAN+rVV10": [-0.63, -1.68, -1.87, -2.05], "optB88-vdW": [-0.7, -1.75, -1.94, -2.12], "RPBE": [-0.94, -1.99, -2.18, -2.36]}, "agreement": "The functionals agree on the sign at 300 °C, where they differ by up to 0.31 eV, or 16% of its mean size."}}, "decomposition_in_the_gas": {"method": "Single points in Gaussian bases in our DFT code, on PBE0-D3(BJ) structures, for the single steps that a search with the learned potential OrbMol-v2 found likeliest. Saddles have transition-state theory's rates, and bonds that break without one a ceiling, from rejoining at every collision. The rates are for 10 Pa of the vapour in 100 Pa of N2, and are forward ones alone, so less is lost where the products rejoin. Surfaces, chains and routes of several steps aren't counted, and can be far faster. Against 5 measured rates of silanes' and aluminium alkyls' eliminations at high pressure, the rates were off by a mean factor of 18.1 in ωB97M-V, 19.8 in PBE0-D3(BJ) and 86.0 in r²SCAN-D4. As free-energy barriers, in ωB97M-V, 8 differences between them of over 0.2 eV (0.68 on average) were 29% off, and 100% had the right sign. So ωB97M-V missed our pass mark (tenfold, with differences under 50% off and 85% right in sign). No transition metal's rate was checked, nor the slowing at low pressure. These rates aren't in the simulation.", "Rh(EtCp)(CO)2": {"fastest_at_400_°C": "Rh(EtCp)(CO)2 → Rh(EtCp)(CO) + CO", "log10 of a ceiling on the calculated channels' forward rate per second at 200, 300 and 400 °C": {"ωB97M-V": [-4.7, -0.7, 2.1], "PBE0-D3(BJ)": [-7.9, -3.3, -0.1], "r²SCAN-D4": [-9.3, -4.5, -1.1], "ωB97M(2)": [-7.3, -2.9, 0.3], "CCSD(T)": [-6.4, -2.1, 0.9]}}, "CH3CH(CH3)OH": {"fastest_at_400_°C": "CH3CH(CH3)OH → CH3CHCH2 + H2O", "log10 of the calculated channels' forward rate per second at 200, 300 and 400 °C": {"ωB97M-V": [-16.1, -10.9, -7.3], "PBE0-D3(BJ)": [-15.7, -10.5, -6.9], "r²SCAN-D4": [-14.0, -9.2, -5.6], "ωB97M(2)": [-16.6, -11.3, -7.6], "CCSD(T)": [-16.9, -11.6, -7.8]}}}}, "simulated_growth": {"about": "Simulated every 25 °C. Growth is the metal's atoms a nm² in the last cycle, and counts from 0.15. It's unlimited, as in chemical vapour deposition, if it's over 30 or if a dose of the precursor by itself still deposits over a quarter as much after 200 to 1,900 s of it, on the shared steps, which lack any traps or routes that this cycle's add. That deposit may then still be changing, by tenfold or more. What one reactant deposits otherwise is named at about that share, and etching is a net loss of the metal. Such rates assume an endless supply of gas. Self-limited growth needn't be saturated, since the cycle may clear the residues that stop a reactant by itself. A window is where growth is self-limited, the metal's share of the deposit is within 9 at.% of the film's, the precursor doesn't go on depositing with its residues, and no foreign solid is named. One is named only if it's favoured at the end of every dose (in unlimited growth, of the precursor's), among the elements and the incomplete set of compounds, nearly all binary, that were calculated. The face also has to hold over one atom a nm² of each of its foreign elements, even if only in whole ligands, so a solid may be favoured within a window too. Of several, the one that gains most for each of its atoms is named, though another may be more stable. Wherever growth passed those tests as self-limited, up to five cycles were also run with the precursor's dose 100 times as long, and likewise with that of any co-reactant with Al or Zn. The precursor's part of a deposit is its metal, and that co-reactant's is all the rest. Unless that part was then under 4.5 atoms a nm², or under 7.5 times the usual growth, whole runs followed with the dose 10 and 100 times as long, and one that swings gives its mean. A rise from one length to the next is steep if each usual dose's length adds over 0.15 atoms a nm², and over a quarter of the usual growth. Growth doesn't count as self-limited where that part passes 45 atoms a nm² (80 for the precursor on a metal, with a co-reactant of Si or B, or with one of Al or Zn where the precursor alone deposits under 0.15) with or after a steep rise, even if it then levels off. Where the hundredfold dose gave under 45, but over 13.5 and over 22.5 times the usual growth, a dose 1,000 times as long was run too, which counts only if its own rise is steep. All those runs start from the clean face, which a longer dose can poison sooner, so a rise can be missed. The amounts are given up to 400 °C, and not for the further runs. All four functionals put every checked deposition from a halide, a carbonyl or RuO4 too far uphill, by about half of its enthalpy's mean size, so a lack of growth, or etching, may be false even where they agree.", "doubt": "The precursor's carbon has no sink in the model's main runs, so any that stays shuts the face, and limits the growth by assumption. A lack of deposition by the precursor alone, or a window's upper end, is therefore no sign that it's stable. In the other limit, if its carbon can also become graphite with no barrier, which may be too easy, the precursor alone first goes on depositing at 325 °C in rev-vdW-DF2. Only bare C atoms and chains become graphite, so any other fragments can jam the face, and delay that by over 100 K. Growth counts as self-limited at 125 °C in RPBE, though it's unlimited at a lower temperature. Only thresholds tell the two apart, so it may still rise in step with the dose.", "rev-vdW-DF2": {"outcomes": {"50 to 450 °C": "no growth of Rh, with solid C favoured", "475 to 650 °C": "unlimited growth, with solid C favoured"}, "°C": [100, 150, 200, 250, 300, 350, 400], "Rh in a cycle": [0, 0, 0, 0.0072, 0.013, 0.017, 0.036], "Rh from the precursor alone, with no sink for its carbon": [0, 0, 0, 0.0074, 0.013, 0.021, 0.024], "Rh from the precursor alone, if its residues can form solids, and its carbon graphite, with no barrier": [0, 0, 0, 12, 17], "still_changing_in_the_last_cycle": "400 to 450 °C", "C left in broken ligands by its first dose": [15, 20, 20, 20, 20, 20, 20], "at_400_°C_where_the_cycles_give_no_growth": {"left_on_each_nm2": {"CCHCHC(C)CHC*": 2.8, "CCHCHC*": 0.11}, "most_limiting_step": "Rh(EtCp)(CO)2* → Rh(cyclo[C(CHCH3)CHCHCHCH])(CO)2* + H*, in the dose and purge of Rh(EtCp)(CO)2. Its barrier on the bare face is 0.53 eV. Made ten times faster both ways, it raises the growth a few cycles later from 0.036 to 0.21, the most of 11 tried that pile up no residue. Over the last 20 of 200 more cycles the mean growth is 0.048 with that haste, and 0.02 without."}}, "r²SCAN+rVV10": {"°C": [100, 150, 200, 250, 300, 350, 400], "Rh in a cycle": [0, 0, 0, 0, 0, 0, 0], "Rh from the precursor alone, with no sink for its carbon": [0.0077, 0, 0, 0, 0, 0, 0], "Rh from the precursor alone, if its residues can form solids, and its carbon graphite, with no barrier": [0.0077, 0, 0, 0, 0.022, 0.068, 7.9], "C left in broken ligands by its first dose": [14, 19, 21, 21, 21, 21, 21], "at_400_°C_where_the_cycles_give_no_growth": {"left_on_each_nm2": {"CCHCHC(C)CHC*": 2.9}, "most_limiting_step": "Rh(EtCp)(CO)2* → Rh(cyclo[C(CHCH3)CHCHCHCH])(CO)2* + H*, in the dose and purge of Rh(EtCp)(CO)2. Its barrier on the bare face is 0.50 eV. Made ten times faster both ways, it raises the growth a few cycles later from 3e-06 to 2.9e-05, the most of 16 tried that pile up no residue. Over the last 20 of 200 more cycles the mean growth is 1.2e-05 with that haste, and 2.2e-06 without."}}, "optB88-vdW": {"outcomes": {"50 to 300 °C": "no growth of Rh, with solid C favoured", "325 °C": "self-limited growth, with solid C favoured", "350 to 650 °C": "unlimited growth, with solid C favoured"}, "°C": [100, 150, 200, 250, 300, 350, 400], "Rh in a cycle": [0.0067, 0.011, 0.038, 0.093, 0.14, 0.21, 0.47], "Rh from the precursor alone, with no sink for its carbon": [0.011, 0.011, 0.029, 0.028, 0.033, 0.053, 0.37], "Rh from the precursor alone, if its residues can form solids, and its carbon graphite, with no barrier": [0.011, 0.011, 0.27, 0.61, 110, 130], "atoms a nm² in a cycle with longer doses of Rh(EtCp)(CO)2": {"325 °C, where a longer dose's amounts are still changing": {"times as long": [1, 10, 100], "Rh": [0.16, 0.37, 1.0]}}, "still_changing_in_the_last_cycle": "225 to 400 °C", "earlier_cycles_that_did_grow_where_the_last_doesn't,_if_ten_or_more": {"225 °C": 30, "250 °C": 51, "275 °C": 64, "300 °C": 88}, "C left in broken ligands by its first dose": [15, 20, 20, 20, 20, 20, 20], "at_300_°C_where_the_cycles_give_no_growth": {"left_on_each_nm2": {"CCHCHC(C)CHC*": 2.9}, "most_limiting_step": "Rh(EtCp)(CO)2* → Rh(EtCp)(CO)* + CO*, in the dose and purge of Rh(EtCp)(CO)2. Its barrier on the bare face is 0.04 eV. Made ten times faster both ways, it raises the growth a few cycles later from 0.14 to 1.1, the most of 11 tried that pile up no residue. Over the last 20 of 200 more cycles the mean growth is 0.19 with that haste, and 0.068 without."}}, "RPBE": {"outcomes": {"50 °C": "no growth of Rh, with solid C favoured", "75 to 100 °C": "unlimited growth, with solid C favoured", "125 °C": "self-limited growth, with solid C favoured", "150 to 650 °C": "unlimited growth, with solid C favoured"}, "°C": [100, 150, 200, 250, 300, 350, 400], "Rh in a cycle": [2.5, 0.6, 8.9, 46, 19, 32, 72], "Rh from the precursor alone, with no sink for its carbon": [1.1, 0.35, 7.7, 10, 9.5, 28, 70], "Rh from the precursor alone, if its residues can form solids, and its carbon graphite, with no barrier": [1.1, 0.47, 120, 1800, 3800, 13000], "atoms a nm² in a cycle with longer doses of Rh(EtCp)(CO)2": {"125 °C, where a longer dose's amounts are still changing": {"times as long": [1, 10, 100], "Rh": [4.7, 0.56, 3.6]}}, "still_changing_in_the_last_cycle": "100 to 325 °C", "C left in broken ligands by its first dose": [0.42, 4.9, 16, 16, 16, 17, 15], "at_50_°C_where_the_cycles_give_no_growth": {"left_on_each_nm2": {"CO*": 6.0, "cyclo[C(CHC)CHCHCHCH]*": 0.55}, "most_limiting_step": "CO* → CO(g), in the dose and purge of Rh(EtCp)(CO)2. Its barrier on the bare face is 1.58 eV. Made ten times faster both ways, it raises the growth a few cycles later from 0.032 to 0.18, the most of 7 tried that pile up no residue. Over the last 20 of 200 more cycles the mean growth is 0.14 with that haste, and 0.032 without."}}, "rev-vdW-DF2, if every adsorbate crowds every other": {"50 to 300 °C": "no growth of Rh, with solid C favoured", "325 to 350 °C": "self-limited growth, with solid C favoured", "375 to 650 °C": "unlimited growth, with solid C favoured"}}, "one_simulated_cycle": {"about": "Cycle 100 of rev-vdW-DF2's simulation at 400 °C, on each nm². Only the largest amounts are given.", "doses": [{"dose": "Rh(EtCp)(CO)2", "gases_given_off_less_taken_up": {"CO(g)": 0.072, "Rh(EtCp)(CO)2(g)": -0.036, "cyclo[C(CHCH3)CHCHCHCH](g)": 0.036, "H2(g)": 0.017}, "left_after_its_purge": {"CCHCHC(C)CHC*": 2.8, "CCHCHC*": 0.12}}, {"dose": "CH3CH(CH3)OH", "gases_given_off_less_taken_up": {}, "left_after_its_purge": {"CCHCHC(C)CHC*": 2.8, "CCHCHC*": 0.11}}]}, "simulated_window_up_to_400_°C": {"rev-vdW-DF2": "none", "r²SCAN+rVV10": "none", "optB88-vdW": "none", "RPBE": "none", "agreement": "No functional has one.", "rev-vdW-DF2, if every adsorbate crowds every other": "none", "self-limited growth, without the window's other conditions": {"rev-vdW-DF2": "none", "r²SCAN+rVV10": "none", "optB88-vdW": "325 °C", "RPBE": "125 °C"}}}